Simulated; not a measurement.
{"formula": "Fe2CoAlC", "space_group": "P4/mmm", "property": "plasma frequency and Fermi velocity", "method": {"name": "r²SCAN", "program": "The DFT code and BoltzTraP2 26.3.1", "known_error": "In our tests on 28 metals, its plasma frequencies missed the measured ones by 13% in the median and were mostly too high, most of all in the magnets Fe and FeSn, at 1.7 and 2.6 times the measured."}, "notes": ["BoltzTraP2 interpolated the bands from 1357 irreducible k-points. The sums over the Fermi surface are at 300 K, without spin–orbit coupling, averaged over magnetic domains. The plasma frequency is Drude's, unscreened. All electrons are taken to have one mean free path λ, which isn't calculated. Correlations that make electrons heavier are left out.", "These are the figures of the magnetic order that is given, and can change much with that order.", "The remaining notes are on the crystal's structure and ground state.", "r²SCAN puts the magnetic metals Cr, Fe and Co too low in energy beside many of their compounds, so one that has been made can seem unstable, most of all where that element is among its competing phases.", "r²SCAN can give a metal moments that are too large, or that the real one lacks, and can choose the wrong order."], "caution": "The crystal's structure or ground state is in some doubt; see the notes after the results.", "values": {"plasma_frequency_eV": 2.54, "rms_fermi_velocity_1e5_m_per_s": 2.12, "resistivity_times_mean_free_path_1e-16_ohm_m2": 17.4, "lowest_plasma_frequency_eV": 2.15, "highest_plasma_frequency_eV": 2.71, "resistivity_times_mean_free_path_along_best_axis_1e-16_ohm_m2": 15.5, "resistivity_times_mean_free_path_along_worst_axis_1e-16_ohm_m2": 23.1}, "structure": {"cell": {"a": 3.789, "c": 3.77}, "sites": [["Fe", "2e", 0, 0.5, 0.5], ["Co", "1a", 0, 0, 0], ["Al", "1c", 0.5, 0.5, 0], ["C", "1b", 0, 0, 0.5]], "relaxed_in": "r²SCAN", "starting_structure": "a calculated one from the Alexandria database"}, "ground_state": {"method": "r²SCAN", "program": "dft", "energy_above_hull_meV_per_atom": 200, "magnetic_order": "antiferromagnetic"}, "notes_on_the_results": {"notes": ["The plasma frequency is 2.71 eV in the ab plane and 2.15 along c, with a root mean square of 2.54. On their own k-mesh, these sums have 0.59 states per eV and atom at the Fermi level.", "The resistivity times λ is 15.5 × 10⁻¹⁶ Ω m² in the ab plane and 23.1 along c, with a harmonic mean of 17.4.", "The remaining notes are on the crystal's structure and ground state.", "In its magnetic order, a distortion strains the crystal by up to 2.5%, which is averaged out in the structure that is given."]}, "run_times": {"this_property": ["r²SCAN single point with band energies, 6 runs (10 atoms, 800 k-points, spin-polarised): from 25 s (bands at 205 k-points) to 44 s (bands at 678 k-points) on 16 vCPUs (AMD EPYC), summing to 3.1 min.", "BoltzTraP2, band interpolation and Boltzmann transport, 3 runs (10 atoms, 10 bands): from 7 s (205 irreducible k-points) to 15 s (1,357 irreducible k-points) on 4 vCPUs (AMD EPYC), summing to 30 s.", "Together these used 52 vCPU-minutes."]}}